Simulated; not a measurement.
{"material": "amorphous Zr₇₂Si₁₃Ti₁₀Al₅ oxide", "family": "amorphous high-κ oxides", "design": {"base": "Zr", "second": "Si", "second_percent": 13, "third": "Ti", "third_percent": 10, "fourth": "Al", "fourth_percent": 5, "nitrogen": 0}, "nominal_atomic_percent": {"Al": 1.68, "O": 66.39, "Si": 4.37, "Ti": 3.36, "Zr": 24.2}, "method": "One cell of this glass, which learned potentials quenched from the melt and DFT then relaxed. One cell's values scatter about the glass's. Springs kept the hot anions from pairing. So fast a quench leaves more disorder than a real glass has, and the composition may really crystallise or unmix. VASP then calculated the cells in r²SCAN+rVV10 at one k-point, without spin. A cell counts as relaxed if no force is over 0.15 eV/Å. A learned potential proposes how the ions follow a strain or a field, and directions in which it slides are pinned. That can leave one cell's modulus a fifth too high. The moduli are Voigt's averages, an upper bound. Neighbours are counted within 1.32 times the cation's usual distance to its three nearest anions, and their means are over the cations. The mean bond length averages each kind of bond's median. The formation energy is from the elements' crystals and molecules, whose runs had their own cutoff and k-meshes, with no correction. The electrons' responses are plain r²SCAN's. The spectrum is of independent electrons on a finer mesh, with the empty bands raised by HSE06's shift. Tauc's line is fitted where α is 30,000 to 200,000 per cm, and no gap is given where it ends well below the cells' lowest transitions. The index is at 633 nm, from ε∞ in a finite field, with that spectrum's dispersion.", "check_against_measurements": {"summary": "Against measurements on dense films and bulk glasses of oxides and oxynitrides, this method's mean error, and its root-mean-square error in a change, were: density 1% low and 5% (45 cases); Young's modulus 18% low and 21% (29 cases); index 1% high and 3% (34 cases); dielectric constant κ 3% low and 37% (76 cases); Tauc gap 13% low and 23% (31 cases, and 1 with no value). Over amorphous materials of all sorts, they were 1% high and 2% for 50 bond lengths, and 1% high and 13% for 53 coordination numbers. No formation energy or thermal conductivity was compared.", "properties": {"density": {"bar": "met", "least_change_taken_as_resolved": "12%"}, "Young's modulus": {"bar": "missed, with an error in a change of 21% (23% among films), against a bar of 11% and 64% for predicting no change", "least_change_taken_as_resolved": "26%"}, "refractive index": {"bar": "missed, with an error in a change of 4.1% among films, against a bar of 3.5% and 19% for predicting no change", "least_change_taken_as_resolved": "7%"}, "dielectric constant κ": {"bar": "missed, with an error in a change of 37% (45% among films), against a bar of 15% and 90% for predicting no change", "least_change_taken_as_resolved": "57%"}, "Tauc gap": {"bar": "missed, with an error in a change of 23%, against a bar of 9% and 39% for predicting no change", "least_change_taken_as_resolved": "26%"}, "mean bond length": {"bar": "missed, with an error in a change of 2.7% among films, against a bar of 2% and 22% for predicting no change", "least_change_taken_as_resolved": "4%"}, "mean coordination number": {"bar": "missed, with an error in a change of 13% (15% among films), against a bar of 10% and 69% for predicting no change", "least_change_taken_as_resolved": "17%"}}}, "known_limit": "In the comparison with measurements, five of nine films with much La or Zr had a calculated κ of 1.6 to 1.8 times the measured one, though two of LaLuO₃ had a third too little. So a rise in κ that comes from adding either may not be real.", "atoms_in_the_cell": {"Al": 2, "O": 67, "Si": 4, "Ti": 3, "Zr": 25}, "density_g_per_cm3": 4.892, "youngs_modulus_gpa": 117.966, "mean_coordination": 5.824, "mean_bond_length_angstrom": 2.06, "formation_energy_ev_per_atom": -3.498, "static_dielectric_constant": 21.356, "refractive_index": 2.11, "tauc_gap_ev": 4.653, "bulk_modulus_gpa": 116.602, "shear_modulus_gpa": 44.302, "electronic_dielectric_constant": 4.3, "hse06_gap_between_levels_at_gamma_ev": 4.537, "failures": [], "structure_from_the_learned_potential": {"cubic_cell_side_angstrom": 10.766, "positions_angstrom": {"Al": [[2.029, 5.039, 9.232], [6.625, 3.699, 3.872]], "O": [[10.524, 4.39, 2.915], [7.813, 0.107, 3.738], [4.033, 1.679, 2.992], [6.987, 4.302, 0.512], [6.945, 6.552, 7.731], [1.036, 6.984, 3.009], [2.526, 4.664, 2.842], [8.514, 3.038, 9.682], [5.013, 4.186, 3.255], [0.389, 5.445, 8.502], [9.434, 2.343, 4.875], [1.44, 7.295, 10.143], [0.328, 10.706, 10.399], [2.796, 9.207, 9.004], [3.111, 6.175, 8.382], [5.718, 6.392, 2.083], [10.146, 5.769, 5.476], [8.761, 4.216, 7.167], [7.525, 2.71, 2.563], [5.776, 3.907, 8.408], [7.168, 1.684, 7.102], [3.886, 10.15, 3.574], [7.005, 7.308, 4.829], [2.011, 9.087, 2.07], [3.07, 9.947, 6.466], [3.194, 6.905, 1.323], [8.746, 6.36, 1.427], [0.868, 9.299, 4.701], [9.885, 7.887, 8.909], [7.084, 8.883, 1.902], [9.514, 10.455, 5.801], [5.917, 0.549, 1.548], [1.17, 2.371, 10.587], [7.283, 8.931, 9.686], [3.996, 4.649, 6.199], [5.928, 9.775, 5.022], [4.609, 3.172, 0.618], [2.571, 3.511, 8.511], [7.473, 9.434, 7.21], [4.374, 7.319, 6.471], [3.702, 2.113, 5.984], [1.889, 6.339, 6.076], [2.894, 0.978, 8.382], [0.76, 0.845, 6.415], [3.457, 7.486, 3.865], [0.603, 9.04, 7.279], [10.324, 8.466, 0.778], [9.01, 7.598, 6.553], [8.598, 5.804, 9.48], [6.617, 4.353, 5.602], [1.674, 2.228, 2.862], [5.477, 1.519, 9.589], [4.848, 8.977, 0.143], [10.764, 0.126, 2.683], [7.706, 0.578, 10.583], [1.599, 3.605, 5.298], [4.959, 6.094, 10.317], [10.416, 4.694, 0.287], [7.875, 5.066, 3.569], [9.753, 2.379, 1.346], [10.647, 2.666, 8.172], [3.062, 0.662, 0.577], [5.12, 10.196, 8.081], [2.487, 4.596, 0.14], [5.935, 2.199, 4.679], [9.148, 0.519, 8.436], [9.048, 8.299, 3.689]], "Si": [[3.432, 6.063, 6.745], [2.511, 7.627, 2.602], [3.538, 10.287, 7.974], [0.356, 10.081, 5.993]], "Ti": [[9.538, 4.238, 8.75], [7.978, 8.012, 8.239], [6.456, 9.738, 0.545]], "Zr": [[10.11, 6.685, 10.666], [1.094, 3.606, 1.435], [3.618, 7.621, 10.192], [0.921, 5.263, 4.287], [3.301, 2.182, 10.116], [0.133, 6.962, 7.043], [6.558, 5.294, 9.449], [0.724, 9.123, 9.465], [4.137, 8.842, 5.201], [8.752, 4.306, 1.718], [10.016, 1.545, 10.094], [1.958, 2.395, 6.963], [2.474, 0.381, 2.389], [10.687, 8.896, 2.743], [5.663, 0.509, 3.573], [8.005, 5.809, 5.795], [5.498, 3.049, 6.631], [6.959, 0.233, 8.581], [6.488, 2.221, 0.41], [7.92, 9.252, 5.169], [3.389, 3.156, 4.085], [4.34, 5.088, 1.514], [9.258, 1.775, 6.802], [9.247, 1.392, 3.201], [7.355, 7.066, 2.781]]}}, "structure_relaxed_by_dft": {"cubic_cell_side_angstrom": 10.753, "positions_angstrom": {"Al": [[2.023, 5.02, 9.221], [6.617, 3.695, 3.874]], "O": [[10.508, 4.376, 2.909], [7.834, 0.122, 3.727], [4.028, 1.655, 3.008], [6.98, 4.306, 0.502], [6.928, 6.544, 7.718], [1.017, 6.968, 2.972], [2.523, 4.668, 2.835], [8.499, 3.023, 9.677], [5.012, 4.17, 3.245], [0.387, 5.445, 8.506], [9.426, 2.357, 4.89], [1.432, 7.297, 10.152], [0.354, 10.717, 10.441], [2.771, 9.199, 8.994], [3.089, 6.167, 8.369], [5.725, 6.374, 2.058], [10.131, 5.769, 5.466], [8.711, 4.258, 7.185], [7.524, 2.718, 2.56], [5.75, 3.879, 8.413], [7.175, 1.676, 7.107], [3.918, 10.097, 3.535], [6.97, 7.316, 4.818], [2.005, 9.072, 2.07], [3.056, 9.923, 6.438], [3.209, 6.907, 1.324], [8.742, 6.369, 1.433], [0.86, 9.251, 4.696], [9.871, 7.873, 8.898], [6.991, 8.914, 1.975], [9.514, 10.44, 5.808], [5.899, 0.574, 1.522], [1.183, 2.39, 10.557], [7.267, 8.889, 9.7], [3.97, 4.633, 6.186], [5.938, 9.798, 5.04], [4.613, 3.156, 0.615], [2.578, 3.5, 8.509], [7.475, 9.42, 7.218], [4.371, 7.311, 6.472], [3.704, 2.104, 5.971], [1.88, 6.33, 6.065], [2.894, 0.97, 8.353], [0.776, 0.839, 6.398], [3.434, 7.451, 3.878], [0.597, 9.028, 7.279], [10.303, 8.488, 0.748], [8.99, 7.586, 6.547], [8.589, 5.806, 9.476], [6.595, 4.35, 5.602], [1.679, 2.231, 2.841], [5.459, 1.501, 9.555], [4.825, 8.98, 0.129], [0.015, 0.123, 2.698], [7.674, 0.562, 10.556], [1.59, 3.592, 5.281], [4.941, 6.081, 10.292], [10.393, 4.682, 0.284], [7.862, 5.066, 3.575], [9.749, 2.375, 1.339], [10.634, 2.674, 8.142], [3.067, 0.66, 0.566], [5.109, 10.153, 8.061], [2.48, 4.626, 0.142], [5.946, 2.19, 4.673], [9.166, 0.495, 8.443], [9.032, 8.286, 3.683]], "Si": [[3.42, 6.055, 6.732], [2.506, 7.61, 2.6], [3.523, 10.256, 7.952], [0.374, 10.057, 5.988]], "Ti": [[9.514, 4.24, 8.745], [7.968, 7.993, 8.242], [6.417, 9.732, 0.553]], "Zr": [[10.101, 6.677, 10.659], [1.102, 3.609, 1.426], [3.593, 7.603, 10.168], [0.918, 5.256, 4.279], [3.341, 2.159, 10.076], [0.131, 6.963, 7.038], [6.538, 5.292, 9.42], [0.692, 9.128, 9.488], [4.157, 8.827, 5.184], [8.739, 4.312, 1.72], [10.043, 1.562, 10.088], [1.955, 2.404, 6.949], [2.482, 0.37, 2.378], [10.667, 8.881, 2.733], [5.681, 0.502, 3.554], [7.986, 5.806, 5.774], [5.502, 3.021, 6.625], [6.942, 0.217, 8.571], [6.502, 2.229, 0.383], [7.914, 9.25, 5.167], [3.388, 3.152, 4.078], [4.339, 5.076, 1.502], [9.26, 1.737, 6.801], [9.267, 1.408, 3.202], [7.339, 7.076, 2.774]]}}, "run_times": ["melt and quench on the learned potential PET-MAD-S 1.6 (with VASP's single points, to correct its pressure), 6 runs (98 to 101 atoms): 7,183 to 7,820 s each on 4 vCPUs (AMD EPYC).", "r²SCAN+rVV10 relaxation in VASP, 6 runs (98 to 101 atoms): 350 to 802 s each on 16 vCPUs (AMD EPYC, Intel Xeon).", "r²SCAN response to a field in VASP, 4 runs (98 to 101 atoms): 1,787 to 2,252 s each on 16 vCPUs (AMD EPYC).", "r²SCAN+rVV10 force constants in VASP, 4 runs (98 to 101 atoms): 555 to 876 s each on 16 vCPUs (AMD EPYC, Intel Xeon).", "r²SCAN+rVV10 elastic constants in VASP, 6 runs (98 to 101 atoms): 783 to 1,191 s each on 16 vCPUs (AMD EPYC, Intel Xeon).", "HSE06 levels in VASP, 4 runs (98 to 101 atoms): 148 to 414 s each on 16 vCPUs (AMD EPYC, Intel Xeon).", "r²SCAN optical spectrum in VASP, 4 runs (98 to 101 atoms): 878 to 1,172 s each on 16 vCPUs (AMD EPYC)."]}